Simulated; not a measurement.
{"formula": "Zr4AlSn", "space_group": "I422", "property": "relaxed structure and formation energy", "method": {"name": "r²SCAN", "program": "dft", "known_error": "On alloys and other crystals with few anions or none in our tests, it missed measured formation enthalpies by 0.05 eV per atom and volumes by 1.5% on average. Its competing phases and elements may have used any of our builds. Put on one zero, their energies agreed within 0.13 meV per atom in nine of ten, but about one magnetic run in fifty ended in another state."}, "notes": ["A learned potential took the relaxation's first steps, and DFT finished it. No distortion of lower symmetry was looked for, except any that an order of spins or orbitals brings, so the crystal may be unstable against one.", "The values with spin–orbit coupling rest on a further run, with no atom moved. All the others leave it out.", "The hull is built from a list of measured and predicted phases of these elements, in the same method. Most of those were relaxed by a learned potential and then loosely by DFT, which in a few left the potential's cell as it was.", "In our tests the cohesive energies of 22 transition metals missed by 0.4 eV per atom on average, and a compound carries its elements' errors in proportion.", "The states at the Fermi level are averaged over about 0.1 eV.", "The formation energy is relative to ω-Zr (lower in r²SCAN than its usual form), fcc Al and grey Sn.", "Our list of phases has no other structure of this formula, so none was compared.", "r²SCAN puts grey tin, the reference for Sn, about 0.1 eV per atom too far below white tin, the metal (against the real difference in Mehl et al., arXiv:2010.07168). So a metal's formation energy can be about 0.1 eV too high for each Sn atom, as our fit to measured intermetallics also finds, with a wide scatter. That changes its energy above the hull only where elemental Sn is a competing phase."], "structure": {"cell": {"a": 6.895, "c": 5.542}, "sites": [["Zr", "8j", 0.1506, 0.6506, 0.25], ["Al", "2a", 0, 0, 0], ["Sn", "2b", 0, 0, 0.5]], "relaxed_in": "r²SCAN", "before_relaxation": {"source": "a guess, made by putting other elements into a structure that a learned potential had relaxed, and scaling its cell", "space_group": "I422", "cell": {"a": 6.87, "c": 5.567}, "sites": [["Zr", "8j", 0.1537, 0.6537, 0.25], ["Al", "2a", 0, 0, 0], ["Sn", "2b", 0, 0, 0.5]]}}, "values": {"formation_energy_eV_per_atom": -0.455, "energy_above_hull_meV_per_atom": 44, "cohesive_energy_eV_per_atom": 5.39, "band_gap_eV": 0.0, "states_at_fermi_level_per_eV_per_atom": 0.78, "unenhanced_sommerfeld_coefficient_mJ_per_K2_per_mol_of_atoms": 1.83, "density_g_per_cm3": 6.44, "volume_Å3_per_atom": 21.95, "magnetic_order": "none", "formation_energy_with_spin_orbit_eV_per_atom": -0.456, "band_gap_with_spin_orbit_eV": 0.0, "states_at_fermi_level_with_spin_orbit_per_eV_per_atom": 0.78, "dimensions_of_bonding": 3, "is_polar": false, "nearest_neighbours_Å": {"Al–Sn": 2.77, "Zr–Zr": 2.94}, "neighbours": {"Zr": "11 Zr (1 at 2.94 and 10 at 3.38 to 3.71 Å), 2 Al at 2.97 Å and 2 Sn at 2.97 Å", "Al": "2 Sn at 2.77 Å and 8 Zr at 2.97 Å", "Sn": "2 Al at 2.77 Å and 8 Zr at 2.97 Å"}, "lowest_mixture_of_other_formulas": [{"formula": "Zr5AlSn2", "space_group": "I4/mcm", "share_of_atoms": 0.667, "formation_energy_eV_per_atom": -0.593, "structure_is_by_analogy": true}, {"formula": "Zr3Al", "space_group": "Pm-3m", "share_of_atoms": 0.333, "formation_energy_eV_per_atom": -0.309, "structure_is_from": "the Materials Project"}], "energy_above_that_mixture_meV_per_atom": 44}, "notes_on_the_results": {"notes": ["No lower state came from starting with parallel or opposed spins."]}, "run_times": {"relaxation_and_ground_state": ["The learned potential PET-MAD, first guess at the structure, which DFT may not use (6 atoms): 13 s on 4 vCPUs (AMD EPYC).", "r²SCAN single point, 10 runs: from 6 s (6 atoms, 256 k-points, light settings) to 18 s (12 atoms, 128 k-points, spin-polarised, light settings) on 4 vCPUs (AMD EPYC), summing to 2.2 min.", "r²SCAN single point (12 atoms, 128 k-points, spin-polarised, light settings): 9 s on 16 vCPUs (AMD EPYC).", "r²SCAN relaxation (6 atoms, 7×7×7 k-mesh, 6 steps): 16 s on 4 vCPUs (AMD EPYC).", "r²SCAN single point with band energies (6 atoms, 7×7×7 k-mesh, bands at 150 k-points): 17 s on 4 vCPUs (AMD EPYC).", "r²SCAN single point with density of states (6 atoms, 6×6×6 k-mesh, 12×12×12 k-mesh for the density of states): 16 s on 4 vCPUs (AMD EPYC).", "r²SCAN+SOC single point with density of states (6 atoms, 6×6×6 k-mesh, 12×12×12 k-mesh for the density of states): 18 s on 16 vCPUs (AMD EPYC).", "Together these used 20 vCPU-minutes."]}}